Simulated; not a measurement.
{"formula": "ZnTaO3F", "space_group": "P-1", "property": "point defect", "of": {"defect": "Ta on Zn's site"}, "method": {"name": "r²SCAN supercell at one k-point, searched from several starting structures in PBEsol, relaxed in VASP, given its energies by single points in our DFT code, corrected for its size, and set against HSE06's band edges", "program": "VASP 6.6.1 for the supercells' structures, with our DFT code for their energies, our DFT code for the band edges and the permittivity, and pydefect 0.10.1 for the correction", "known_error": "This sort of defect wasn't checked systematically, but donors' levels deeper than 0.1 eV were 0.4 eV from measured ones on average, and anion vacancies' 0.6 eV; formation energies were 0.5 eV off for Schottky and Frenkel pairs, nearly all in halides, and a like calculation of neutral oxygen vacancies was 0.8 eV off. All those tests but the oxygen vacancies' had VASP's energies for the supercells, and not our DFT code's. The cells weren't relaxed again in our DFT code, which would usually change the energies only slightly. A capture's relaxation and emission peak are more sensitive to that."}, "notes": ["Charges from +3 to −1 were calculated, in a supercell of 72 atoms whose images lie 9.9 Å apart. There, at one mean-value k-point, away from Γ, VASP relaxed 19 defect structures with PBEsol, and then, with r²SCAN, the best at each charge that the defect held. A relaxation stops, often at its first step in the second functional, once it is predicted to gain under 4 meV more in the first or 8 meV in the second, and that gain is counted. One that runs out of steps may have up to 50 meV left. The size correction (after Kumagai and Oba) uses a static permittivity of 8.0 to 17.6 by axis.", "Where Ta has a partly filled d or f shell, its levels are less sure, since r²SCAN misplaces such a shell.", "Each charge's spin was chosen at a k-point that splits degenerate levels, and in PBEsol unless another came close there, so a higher one may be the true one. Only the nearest neighbours are listed, so longer bonds may be left out. In such a compound of Ta, HSE06's gap may be too wide as well as too narrow, and the levels' depths err with it. The edges' error also passes into the formation energies of charged states, and of those with a shallow or localised carrier.", "The remaining notes are on the crystal's structure and ground state.", "In a wide-gap oxide of Ti, V, Nb, Ta, Mo or W, the gap in r²SCAN is typically 0 to 15% below the measured edge of absorption, by our tests."], "caution": "Some of these results are doubtful; see the notes after them.", "values": {"host_band_gap_eV": 5.98, "stable_charges": [3, 1, 0, -1], "further_charges_may_be_stable": true, "transition_levels": [{"charges": "+3/+1", "above_valence_band_eV": 4.28, "below_conduction_band_eV": 1.7}, {"charges": "+1/0", "above_valence_band_eV": 4.55, "below_conduction_band_eV": 1.42}, {"charges": "0/-1", "above_valence_band_eV": 5.03, "below_conduction_band_eV": 0.95}], "formation_energy_with_fermi_level_at_valence_band_top_eV": {"+3": -9.8, "+2": -5.52, "+1": -1.25, "0": 3.31, "-1": 8.34}, "formation_energy_with_fermi_level_in_mid_gap_eV": -0.84, "growth_for_these_energies": {"favours_the_defect": "most", "chemical_potentials_from_elements_at_0_K_eV": {"Ta": -2.59, "Zn": 0.0}, "in_equilibrium_with": ["the phases into which the crystal would decompose, in its place", "elemental Zn", "solid ZnF₂ from the Materials Project", "solid ZnTa₂O₆ from the Materials Project", "solid TaO₂F from our own calculations"]}, "opposite_growth": {"chemical_potentials_from_elements_at_0_K_eV": {"Ta": -8.18, "Zn": -2.18}, "in_equilibrium_with": ["the phases into which the crystal would decompose, in its place", "O₂ gas at 1000 K and 1 bar", "solid ZnTa₂O₆ from the Materials Project", "solid Zn₃Ta₂O₈ from the Materials Project"], "adds_to_formation_energy_eV": 3.41}, "unpaired_electrons": {"+3": 0, "+1": 0, "0": 1, "-1": 0}, "capture_of_a_carrier": {"charge_before": 1, "captures": "hole", "zero_phonon_line_eV": 4.27, "relaxation_energy_eV": 1.78, "mean_phonon_energy_meV": 46, "huang_rhys_factor": null, "classical_barrier_to_nonradiative_capture_eV": null, "emission_peak_if_radiative_eV": 2.5, "emission_width_at_300_K_eV": 0.8}}, "structure": {"cell": {"a": 3.788, "b": 6.655, "c": 6.503, "alpha": 69.05, "beta": 88.51, "gamma": 87.3}, "sites": [["Zn", "2i", 0.1253, 0.3488, 0.2076], ["Ta", "2i", 0.2494, 0.1603, 0.7856], ["O", "2i", 0.212, 0.384, 0.9021], ["O", "2i", 0.2431, 0.3097, 0.4955], ["O", "2i", 0.2504, 0.9191, 0.1417], ["F", "2i", 0.2679, 0.8665, 0.739]], "relaxed_in": "r²SCAN", "starting_structure": "a calculated one from the Open Quantum Materials Database"}, "ground_state": {"method": "r²SCAN", "program": "our DFT code", "energy_above_hull_meV_per_atom": 33, "magnetic_order": "none"}, "notes_on_the_results": {"notes": ["Aligned by the mean electrostatic potential, HSE06's valence-band top lies 0.87 eV below r²SCAN's, and its conduction-band bottom 0.38 eV above r²SCAN's, whose gap is 4.72 eV with the supercell's settings. These values leave out spin–orbit coupling, which narrows the ground state's gap by 0.02 eV. Unless it is said below, a deep level stays put while those edges move, so its depth changes by that edge's shift.", "The formation energies and levels are from single points in our DFT code with r²SCAN, at the same k-point, on the structures that VASP relaxed: the perfect cell's and the defect's at charges of +3, +2, +1, 0 and −1. The elements' energies are our DFT code's too, as the chemical potentials are. The structures, the spins, the orbitals that decide which states count and the relaxation that follows a capture are VASP's. So are r²SCAN's own gap and band edges above, and the energy by which the perfect crystal traps a carrier, which therefore compares only roughly with the energies here.", "The level (+3/+1) takes more than one electron at once, but there the charge +2 lies 0.01 eV higher, so near that a negative U isn't shown.", "At a charge of +3, it has 4 O at 1.92 to 1.99 Å and 2 F at 2.04 to 2.11 Å, where Zn had 3 O at 1.86 to 2.06 Å and 1 F at 2.05 Å, and lies 0.6 Å off the site, and one Zn atom has moved 1.0 Å away from the defect's site. At a charge of +1, it has 4 O at 1.89 to 2.03 Å and 1 F at 2.16 Å, where Zn had 3 O at 1.86 to 2.06 Å and 1 F at 2.05 Å (of which 1 F is now 3.23 Å away), and lies 1.0 Å off the site, and one Zn atom has moved 0.9 Å away from the defect's site. At a charge of 0, with one unpaired electron and 52% of the atoms' spin on one Ta, it has 4 O at 1.91 to 2.05 Å, where Zn had 3 O at 1.86 to 2.06 Å and 1 F at 2.05 Å (of which 1 F is now 3.23 Å away), and lies 1.0 Å off the site, and one Zn atom has moved 1.0 Å off its site. At a charge of −1, it has 4 O at 1.93 to 2.10 Å, where Zn had 3 O at 1.86 to 2.06 Å and 1 F at 2.05 Å (of which 1 F is now 3.36 Å away), and lies 1.2 Å off the site, and one Zn atom has moved 1.1 Å off its site.", "These energies put the crystal 33 meV per atom above its competing phases of other formulas, so it is taken as level with them, which narrows the chemical potentials' range or fixes them.", "At a charge of +1 the defect can capture a hole from the valence-band top, which frees 4.27 eV. The atoms then move, by 10.9 amu^½ Å in mass-weighted distance, and give 1.78 eV to phonons, so the emission peaks at 2.50 eV. Of that relaxation, 0.48 eV is the correction for the cell's size, mostly for the ions' polarisation beyond it. The motion and its forces are only those within the cell. By the forces that set off that motion, the phonons' mean energy is 46 meV. That makes the band 0.67 eV wide at half its height in the cold, and 0.80 eV at 300 K. The classical barrier to capture and the Huang–Rhys factor are too sensitive to the small forces that were left on the initial structure to be given. Any error in HSE06's gap passes into these energies. This capture is at the level (+2/+1), 4.27 eV above the valence-band top and 1.71 eV below the conduction-band bottom. That isn't among the levels above, since the state at a charge of +2 misses being stable by 0.01 eV where it comes nearest. In that state, with one unpaired electron and 52% of the atoms' spin on one Ta, it has 4 O at 1.93 to 2.03 Å and 2 F at 2.07 to 2.15 Å, where Zn had 3 O at 1.86 to 2.06 Å and 1 F at 2.05 Å, and lies 0.6 Å off the site, and one Zn atom has moved 1.0 Å away from the defect's site. Stiff modes rule the phonons' mean energy, and far softer ones the atoms' motion, so a Huang–Rhys factor made from that energy couldn't be trusted. This isn't the light of a transition within Ta's own d or f shells, which wasn't calculated. The hole is taken from its band's edge, though by this method it first traps itself in this crystal, by 0.71 eV, which would lower the zero-phonon line by as much. In our tests in GaN, this method's emission peaks were 0.15 to 0.9 eV too low.", "F₂ and O₂ are taken as no richer than at 1000 K and 1 bar, and all else is at 0 K. With the Fermi level less than 3.27 eV above the valence-band top its energy is below zero, so it would form until it had pushed the Fermi level back."]}, "run_times": {"this_property": ["Our DFT code, r²SCAN single point (12 atoms, 54 k-points): 10 s on 4 vCPUs (AMD EPYC).", "Our DFT code, HSE06 single point with band energies (12 atoms, 45 k-points, bands at 8 k-points): 94 s on 16 vCPUs (AMD EPYC).", "Our DFT code, r²SCAN single point with band energies (12 atoms, 128 k-points, bands at 4 k-points): 14 s on 4 vCPUs (AMD EPYC).", "Our DFT code, r²SCAN DFPT Γ-point phonons, permittivity and Born charges with their ground state (12 atoms, 54 k-points, further k-points of its own for the field's response): 24 s on 16 vCPUs (AMD EPYC).", "pydefect, finite-size charge corrections, 22 runs: 2 to 3 s each on 4 vCPUs, summing to 49 s.", "Our DFT code, r²SCAN single point, 6 runs (72 atoms, 1 k-point): from 33 s to 1.7 min (spin-polarised, charged cell) on 4 vCPUs (Intel Xeon), summing to 5.9 min.", "Its runs, timed or not, include those on the perfect crystal, and any on an element, but not those behind its hull of competing phases."]}}